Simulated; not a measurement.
{"formula": "Li3SmDy2Se6", "space_group": "C2/m", "property": "Bader charges", "method": {"name": "r²SCAN, with Bader's analysis of the density", "program": "our DFT code", "known_error": "In our tests on ten compounds of lanthanides with 4f in the core, our DFT code's charge on the lanthanide was 0.03 to 0.08 e higher than VASP's, and no other element's differed by more."}, "notes": ["A Bader charge is not an oxidation state: in a salt it's usually smaller, and in an alloy it also counts how the atoms share the space.", "Our own script averages the atoms' charges, and gives any maximum of the density on a bond between two like atoms of a non-metal or metalloid to those atoms.", "The remaining notes are on the crystal's structure and ground state.", "Sm and Dy are calculated as trivalent, with their 4f electrons held in the core, so those moments and levels are left out. Their PAW files are pslibrary's, regenerated with an added f projector that was set by agreement with VASP.", "Sm's empty 4f level may really lie below the conduction band, and narrow the gap.", "The gap in r²SCAN is typically 20 to 30% too narrow, by our tests."], "structure": {"cell": {"a": 7.072, "b": 12.252, "c": 6.913, "beta": 109.92}, "sites": [["Li", "2a", 0, 0, 0], ["Li", "4g", 0, 0.332, 0], ["Sm", "2d", 0, 0.5, 0.5], ["Dy", "4h", 0, 0.1666, 0.5], ["Se", "4i", 0.2457, 0, 0.7533], ["Se", "8j", 0.2466, 0.1694, 0.2477]], "relaxed_in": "r²SCAN", "starting_structure": "a calculated one from the Alexandria database"}, "values": {"mean_charges_e": {"Li": 0.91, "Sm": 1.87, "Dy": 1.88, "Se": -1.4}, "mean_basin_volumes_Å3": {"Li": 4.1, "Sm": 18.1, "Dy": 16.2, "Se": 36.4}}, "ground_state": {"method": "r²SCAN", "program": "our DFT code", "energy_above_hull_meV_per_atom": 1, "magnetic_order_without_4f_moments": "none"}, "run_times": {"this_property": ["Our DFT code, r²SCAN single point with Bader charges (12 atoms, 135 k-points): 14 s on 4 vCPUs (AMD EPYC)."]}}